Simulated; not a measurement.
{"formula": "Sc4CoAu3", "space_group": "P4/mmm", "property": "orbital make-up of the electronic states", "method": {"name": "r²SCAN, with Löwdin's projections of the states", "program": "our DFT code", "known_error": "In our tests on 61 crystals, our DFT code and VASP agreed within 0.05 eV on a centre and 1 point on a share nine times in ten, but another choice of orbitals often changes a share by 10 to 60% of itself, and typically moves a centre by 0.1 eV, or by 0.3 for an early metal's d and 0.7 for a metal's p."}, "notes": ["Our DFT code projects the states on free atoms' orbitals, made orthogonal by Löwdin's method, and our own script averages over energy, so counts and shares are approximate.", "A shell's centre is the mean energy of the middle 80% of its filled states, over all its element's atoms, and its marks are the means around their 10% and 90% points. Its count includes its share of the bonds, so a formally empty shell has one too.", "Energies are from the Fermi level, and states are counted down to −12 eV, or −17 for Sc 3d. A shell may have gaps between its marks, so its centre is a mean and needn't be a level. Weight in a distant band can pull a mark far out, and the centre too.", "Densities of states are of both spins, and are converged to about 5%, except beside narrow peaks and in dips. Those at the Fermi level are averaged over about 0.1 eV, so beside a steep edge they take in its tail.", "The rest of the states lies in shells that aren't named, such as most elements' outer s, or in no orbital, as between the atoms. Most metals' empty p shells aren't projected on, so their neighbours' counts and shares take in part of that weight.", "The d shell of Sc is wide enough to take in part of the neighbours' states, so its weight in the filled states and at the Fermi level can be too high.", "These states are calculated without spin–orbit coupling, which would split Au 5d.", "The remaining notes are on the crystal's structure and ground state.", "r²SCAN puts the magnetic metals Cr, Fe and Co too low in energy beside many of their compounds, so one that has been made can seem unstable, most of all where that element is among its competing phases.", "r²SCAN can give a metal moments that are too large, or that the real one lacks, and can choose the wrong order."], "values": {"filled_shells": {"Sc 3d": {"electrons_per_atom": 1.9, "centre_eV": -2.24, "lower_mark_eV": -5.7, "upper_mark_eV": -0.3}, "Co 3d": {"electrons_per_atom": 7.8, "centre_eV": -2.07, "lower_mark_eV": -3.2, "upper_mark_eV": -1.1}, "Au 5d": {"electrons_per_atom": 9.6, "centre_eV": -5.26, "lower_mark_eV": -6.0, "upper_mark_eV": -4.1}}, "states_at_the_fermi_level_per_eV_per_atom": 0.53, "mean_states_per_eV_per_atom_in_ranges_from_the_fermi_level": {"−1.5 to 0 eV": 0.72, "−0.3 to 0 eV": 0.55, "0 to 0.3 eV": 0.61, "0 to 1.5 eV": 0.95}, "shares_at_the_fermi_level_percent": {"Sc 3d": 57, "Au 5d": 6, "Co 3d": 4, "the rest": 33}, "states_at_the_fermi_level_per_eV_per_atom_of_its_element": {"Sc 3d": 0.6, "Co 3d": 0.18, "Au 5d": 0.084}}, "structure": {"cell": {"a": 3.318, "c": 13.436}, "sites": [["Sc", "2g", 0, 0, 0.1124], ["Sc", "2g", 0, 0, 0.3705], ["Co", "1c", 0.5, 0.5, 0], ["Au", "1d", 0.5, 0.5, 0.5], ["Au", "2h", 0.5, 0.5, 0.2413]], "relaxed_in": "r²SCAN", "starting_structure": "a calculated one from the Alexandria database"}, "ground_state": {"method": "r²SCAN", "program": "our DFT code", "energy_above_hull_meV_per_atom": 10, "magnetic_order": "ferromagnetic"}, "notes_on_the_results": {"notes": ["Within 1.5 eV of the Fermi level the density of states, per eV and atom and averaged over about 0.1 eV, is highest (1.43) at the upper end of that range. Within 1.5 eV of the Fermi level it is lowest (0.53) at the Fermi level."]}, "run_times": {"this_property": ["Our DFT code, r²SCAN single point with density of states (8 atoms, 363 k-points, 2,000-point k-mesh for the density of states, spin-polarised): 30 s on 16 vCPUs (AMD EPYC)."]}}